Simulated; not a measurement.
{"formula": "Zr2Si0.25Ir0.75", "space_group": "I4/mcm", "property": "random alloy", "of": {"alloy": "Zr2Si1-xIrx", "x": 0.75}, "method": {"name": "r²SCAN on a special quasirandom cell of 60 atoms, at 0 K and without the entropy of mixing", "program": "The DFT code, and icet 4.0 for the arrangement", "known_error": "We have no test on such alloys, and in our tests on eight alloys of two metals, the mixing energy missed the measured or fitted one by 17 meV per atom on average, and by 48 in Cu–Au."}, "notes": ["The distances are means over each shared site's 10 nearest atoms.", "The formation energy is relative to ω-Zr (lower in r²SCAN than its usual form), fcc Ir and diamond Si."], "caution": "Some of these results are doubtful; see the notes after them.", "structure": {"cell": {"a": 6.553, "c": 5.579}, "sites": [["Zr", "8h", 0.1657, 0.6657, 0], [{"Si": 0.25, "Ir": 0.75}, "4a", 0, 0, 0.25]], "relaxed_in": "r²SCAN", "starting_structure": "one between the relaxed Zr2Si and Zr2Ir, both begun in the structure of Zr2Si, which is a measured one from the Crystallography Open Database"}, "values": {"mixing_energy_meV_per_atom": 35.1, "interaction_parameter_eV_per_shared_site": 0.562, "formation_energy_eV_per_atom": -0.72, "net_spin_moment_μB_per_atom": 0.0, "density_g_per_cm3": 9.25, "volume_Å3_per_atom": 19.96, "volume_above_vegards_law_percent": -0.8, "mean_nearest_neighbour_distances_Å": {"Zr–Si": 2.81, "Zr–Ir": 2.82, "Si–Si": 2.81, "Si–Ir": 2.74, "Ir–Ir": 2.83}}, "ground_state": {"method": "r²SCAN", "program": "dft", "energy_above_hull_meV_per_atom": 60}, "notes_on_the_results": {"notes": ["Among measured and predicted phases the hull is of Zr2Ir (Pnma) and Zr2Si (I4/mcm), and lies 25 meV per atom below the end members in this structure, from which the mixing energy is taken.", "The mixing energy takes the end members on the cell's own k-points, and would be 35.2 meV per atom with them on their usual meshes. In our tests on small cells of metals, the k-points left errors of up to 4 meV per atom in the mixing energy.", "Neither end member was found to have moments, and the cell was started with parallel spins on Ir. Another cell, which was started without spin, gave a mixing energy of 35.1 meV per atom, at x = 0.75. No other start was tried, so a lower state may exist.", "The cell ended with next to no moment.", "The structure is the supercell's average, in Zr2Si's symmetry, and the atoms lie up to 0.13 Å from its sites. A learned potential took the relaxation's first steps, and DFT finished it."]}, "run_times": {"this_property": ["r²SCAN single point, 6 runs (6 atoms): from 5 s (96 k-points, spin-polarised) to 32 s (1,000 k-points) on 4 vCPUs, summing to 1.8 min.", "r²SCAN relaxation (6 atoms, 7×7×7 k-mesh, 5 steps): 6 s on 4 vCPUs (AMD EPYC).", "r²SCAN relaxation (6 atoms, 768 k-points, 4 steps): 5 s on 16 vCPUs (AMD EPYC).", "r²SCAN single point with band energies (6 atoms, 360 k-points, bands at 216 k-points): 8 s on 4 vCPUs (Intel Xeon).", "The learned potential PET-MAD, first guess at the structure, which DFT may not use (6 atoms): 15 s on 4 vCPUs (AMD EPYC).", "r²SCAN single point, 17 runs: from 6 s (6 atoms, 256 k-points, light settings) to 34 s (6 atoms, 256 k-points, spin-polarised, light settings) on 4 vCPUs (AMD EPYC), summing to 4.5 min.", "r²SCAN single point, 3 runs: from 23 s (6 atoms, 1,000 k-points) to 4.9 min (60 atoms, 100 k-points) on 16 vCPUs (AMD EPYC), summing to 10 min.", "r²SCAN relaxation, 4 runs (6 atoms): from 9 s (5×5×5 k-mesh, 3 steps) to 23 s (96 k-points, spin-polarised, 6 steps) on 4 vCPUs (AMD EPYC), summing to 62 s.", "r²SCAN relaxation, 3 runs (60 atoms, 40 k-points, 6 steps): from 5.4 min to 14 min (spin-polarised) on 16 vCPUs (AMD EPYC), summing to 33 min.", "r²SCAN single point with band energies (6 atoms, 7×7×7 k-mesh, bands at 163 k-points): 14 s on 4 vCPUs (AMD EPYC).", "The learned potential PET-OMat, relaxations of the shaken end members, with the choice of their supercell (60 atoms): 25 s on 4 vCPUs (AMD EPYC).", "icet and the learned potential PET-OMat, search for a special quasirandom structure, and its relaxation to start DFT from (60 atoms): 27 s on 4 vCPUs (Intel Xeon).", "Together these used 12 vCPU-hours.", "Its runs, timed or not, include those on its pure end members."]}}